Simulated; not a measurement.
{"formula": "LiOH", "space_group": "P4/nmm", "property": "relaxed structure and ground state", "method": {"name": "r²SCAN", "program": "VASP 6.6.1", "in_general": "The crystal is relaxed with density functional theory in VASP, a plane-wave PAW code, using r²SCAN, a meta-GGA functional, with spin. DFT starts from a learned potential's guess (PET-MAD or PET-OMat) where that lies near the starting structure, and from the starting structure too where the guess goes far. A few collinear magnetic orders are tried wherever a moment survives, and the relaxation keeps the starting symmetry unless such an order lowers it. All this is at 0 K, for perfectly ordered crystals, without zero-point energy, spin–orbit coupling, a Hubbard U or long-range dispersion forces. VASP gives the energies, forces and stresses, and our own optimiser moves the atoms and the cell, with the stress corrected for the finite cutoff."}, "structure": {"origin_choice": 2, "cell": {"a": 3.521, "c": 4.282}, "sites": [["Li", "2a", 0.75, 0.25, 0], ["O", "2c", 0.25, 0.25, 0.1977], ["H", "2c", 0.25, 0.25, 0.4219]], "relaxed_in": "r²SCAN", "starting_structure": "a measured one from the Crystallography Open Database", "before_relaxation": {"space_group": "P4/nmm", "origin_choice": 2, "cell": {"a": 3.546, "c": 4.334}, "sites": [["Li", "2a", 0.75, 0.25, 0], ["O", "2c", 0.25, 0.25, 0.1941], ["H", "2c", 0.25, 0.25, 0.4072]]}}, "values": {"volume_Å3_per_atom": 8.85, "density_g_per_cm3": 1.5, "formation_energy_eV_per_atom": -1.642, "cohesive_energy_eV_per_atom": 3.88, "band_gap_eV": 4.83, "least_direct_gap_eV": 4.83, "magnetic_order": "none"}, "measured": ["Measured at an unlisted temperature: a = 3.546 Å and c = 4.334 Å (Wyckoff, Crystal Structures, volume 1, 1963; COD 9008958). The relaxed volume is 2.6% smaller. In the measured cell, the relaxed fractional coordinates put every atom within 0.07 Å of its measured place."], "notes_on_the_results": {"notes": ["Relaxed LiOH: space group P4/nmm, 6 atoms in the primitive cell, 8.85 Å³ per atom, 1.50 g/cm³", "Neighbours: Li has 4 O at 1.95 Å [LiO₄, with angles of 101 and 129°]. O has 1 H at 0.96 Å and 4 Li at 1.95 Å. H has 1 O at 0.96 Å, and faces 4 O at 2.98 Å (O–H···O 123°, beyond van der Waals contact). The shortest Li–Li distance is 2.49 Å.", "The strongest bonds, judged by their lengths, form layers, and the shortest contact between those is H–H at 2.58 Å. Between atoms other than H it is O–O at 3.59 Å.", "Formation energy: −1.642 eV per atom, from bcc Li (space group Im-3m), O₂ molecules and H₂ molecules.", "Cohesive energy: 3.88 eV per atom, from free atoms. The elements' own are Li 1.58, O 2.81, H 2.33.", "Magnetism: no moments survive from a start with parallel spins.", "Band gap (r²SCAN): 4.83 eV, direct, at Γ."]}, "run_times": {"this_calculation": ["VASP, r²SCAN single point (6 atoms, 96 k-points, spin-polarised, light settings): 35 s on 4 vCPUs (AMD EPYC).", "The learned potential PET-OMat, finite-difference Hessian to precondition DFT's relaxation, 2 runs (6 atoms): 11 to 13 s each on 4 vCPUs (AMD EPYC).", "VASP, r²SCAN relaxation, 2 runs (6 atoms): 79 s (96 k-points, 4 steps) and 1.8 min (360 k-points, 3 steps) on 4 vCPUs (AMD EPYC).", "VASP, r²SCAN single point with band energies (6 atoms, 192 k-points, bands at 126 k-points): 79 s on 4 vCPUs (AMD EPYC).", "Together these used 22 vCPU-minutes."]}}